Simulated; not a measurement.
{"formula": "Ir4Al8B", "space_group": "I4_1/acd", "property": "Mössbauer parameters", "of": {"nucleus": "193Ir"}, "method": {"name": "r²SCAN", "program": "dft", "known_error": "These runs use's own PAW data, which differ from the ground state's."}, "notes": ["Spin–orbit coupling is left out, which can move the gradients at and beside Ir. In our tests it moved some heavy elements' by next to nothing, and Bi's in Bi₂Se₃ by over half."], "values": {"sites": {"Ir1": {"isomer_shift_mm_per_s": 0.54, "quadrupole_splitting_mm_per_s": 2.67, "Vzz_1e21_V_per_m2": 17.2, "asymmetry": 0.18, "Vzz_axis": "at right angles to c"}, "Ir2": {"isomer_shift_mm_per_s": 0.44, "quadrupole_splitting_mm_per_s": 3.1, "Vzz_1e21_V_per_m2": 19.8, "asymmetry": 0.32, "Vzz_axis": "along c"}}, "mean_isomer_shift_mm_per_s": 0.49}, "structure": {"origin_choice": 2, "cell": {"a": 8.511, "c": 21.034}, "sites": [["Ir", "16d", 0, 0.25, 0.0213], ["Ir", "16f", 0.1793, 0.4293, 0.125], ["Al", "32g", 0.0584, 0.0351, 0.3123], ["Al", "32g", 0.0631, 0.0311, 0.4411], ["B", "8b", 0, 0.25, 0.125]], "relaxed_in": "r²SCAN", "starting_structure": "a guess, made by putting other elements into another crystal's structure, and relaxing or resizing it with learned potentials"}, "ground_state": {"method": "r²SCAN", "program": "dft", "energy_above_hull_meV_per_atom": 0, "magnetic_order": "none"}, "notes_on_the_results": {"notes": ["The parameters are for atoms at rest. Velocities are for the γ ray of 73 keV. The splitting has the sign of eQVzz, for the ground level's tabulated quadrupole moment Q of +751 mb (Stone, IAEA, INDC(NDS)-0833, 2021). A site's number counts its element's sites in the structure's order.", "By Löwdin's projections in the DFT code, Ir1's d orbitals hold 8.12 electrons, and dxy + dx²−y² − (dxz + dyz)/2 − dz² is −0.15, with z along the axis of Vzz; Ir2's d orbitals hold 8.11 electrons, and dxy + dx²−y² − (dxz + dyz)/2 − dz² is −0.16, with z along the axis of Vzz. These counts move charge from anions to cations, so they compare only between sites with like neighbours, and to about 0.03 electron. A positive imbalance makes Vzz more positive, but uneven p orbitals, which aren't counted, often outweigh it.", "The isomer shift is against Ir metal, from the density at the nucleus by a straight line that is fitted to the measured shifts of 7 sites. So few sites make the known error itself unsure, and five of them are complex ions, which we calculated in salts of our own choice.", "The remaining notes are on the crystal's structure and ground state.", "The ground state's Fermi level lies about 0.6 eV below a gap of about 0.9 eV, with 4 holes between them for every 52 atoms."]}, "run_times": {"this_property": ["r²SCAN single point with electric field gradients (52 atoms, 147 k-points): 82 s on 4 vCPUs (Intel Xeon).", "r²SCAN single point with electric field gradients on a coarser k-mesh as a check (52 atoms, 75 k-points): 43 s on 4 vCPUs (Intel Xeon).", "r²SCAN single point (52 atoms, 147 k-points): 75 s on 16 vCPUs (Intel Xeon).", "Together these used 28 vCPU-minutes."]}}